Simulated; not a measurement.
{"formula": "LaRhZnSi2", "space_group": "I-4m2", "property": "band gap", "method": {"name": "HSE06, without phonons or spin–orbit coupling", "program": "dft", "known_error": "In our tests HSE06 closed several narrow gaps, of up to 0.3 eV, and an optical one of 0.75 eV. A zero can also be false where the real crystal has a lower symmetry."}, "values": {"band_gap_eV": 0.0}, "structure": {"cell": {"a": 4.159, "c": 10.31}, "sites": [["La", "2a", 0, 0, 0], ["Rh", "2c", 0, 0.5, 0.25], ["Zn", "2d", 0, 0.5, 0.75], ["Si", "4e", 0, 0, 0.3797]], "relaxed_in": "r²SCAN", "starting_structure": "a calculated one, made by putting other elements into a structure from the Materials Project or the Crystallography Open Database and relaxing it with the learned potential PET-OMat"}, "ground_state": {"method": "r²SCAN", "program": "dft", "energy_above_hull_meV_per_atom": 34, "band_gap_eV": 0.0, "magnetic_order": "none"}, "run_times": {"this_property": ["HSE06 single point with band energies (5 atoms, 243 k-points, bands at 8 k-points): 17 s on 16 vCPUs (AMD EPYC)."]}}